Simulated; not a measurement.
{"formula": "RbK2TbV2O8", "space_group": "P-3m1", "property": "large polarons", "method": {"name": "r²SCAN, by Fröhlich's model and Feynman's solution of it, from the band masses, the Born charges and the vibrations at Γ", "program": "our DFT code", "known_error": "In our tests on six simple semiconductors and halides, the electrons' coupling lay within 20% of the value that follows from measurements in five (listed by Devreese, arXiv:cond-mat/0004497) and was half of it in CuCl (whose measured phonon we took from memory), and holes, edges of d or f bands and compounds of Pb, Bi or Po weren't tested; none of those tests used our PAW files with 4f in the core."}, "notes": ["With 4f held in the core, the band edges are those of the other electrons, and the real crystal may have a 4f level between them.", "Masses are in electron masses, at the polar phonons' energy from each band edge, and α is the Fröhlich coupling. The model leaves out short-range forces, which can trap a carrier whatever its α.", "The remaining notes are on the crystal's structure and ground state.", "Tb is calculated as trivalent, with its 4f electrons held in the core, so their moment and levels are left out. Its PAW file is pslibrary's, regenerated with an added f projector that was set by agreement with VASP.", "Tb's filled 4f level can really lie above the anions' bands, and narrow the gap greatly.", "The gap in r²SCAN is usually too narrow, unless a real 4f level lies inside it."], "values": {"electron_frohlich_coupling": 5.02, "electron_polaron_binding_meV": 245, "electron_polaron_mass_m_e": 7.0, "hole_frohlich_coupling": 7.8, "hole_polaron_binding_meV": null, "hole_polaron_mass_m_e": null, "mean_longitudinal_polar_phonon_meV": 45}, "structure": {"cell": {"a": 5.954, "c": 7.637}, "sites": [["Rb", "1a", 0, 0, 0], ["K", "2d", "1/3", "2/3", 0.3112], ["Tb", "1b", 0, 0, 0.5], ["V", "2d", "1/3", "2/3", 0.7561], ["O", "2d", "1/3", "2/3", 0.9719], ["O", "6i", 0.176, 0.824, 0.6759]], "relaxed_in": "r²SCAN", "starting_structure": "a measured one from the Crystallography Open Database"}, "ground_state": {"method": "r²SCAN", "program": "our DFT code", "energy_above_hull_meV_per_atom": 0, "magnetic_order_without_4f_moments": "none"}, "notes_on_the_results": {"notes": ["ε∞ is 3.17 and ε₀ is 10.4, and 1/ε∞ − 1/ε₀, as a mean over directions, is 0.217. The longitudinal polar modes that screen most lie between 17 and 119 meV. One mean stands for them only roughly.", "Electrons, at Γ: the conductivity mass is 1.5, and α uses ⟨√m⟩² = 1.5, over 2 bands. Summed over the polar modes, α is 5.02, and with a mean phonon of 45 meV the length √(ħ/2mω) is 7.4 Å. The polaron is bound by 245 meV, and its mass is 7.0. The bands' mixing, which is left out, would make the polaron heavier.", "Holes, at M: the conductivity mass is 3.1, and α uses ⟨√m⟩² = 3.6. Summed over the polar modes, α is 7.80, and with a mean phonon of 45 meV the length √(ħ/2mω) is 4.8 Å. The polaron is bound by 423 meV, and its mass is 260. With the band's anisotropy, the coupling is taken to add to the polaron's mass as α = 9.49 would in a round band. By direction and band, the masses run from about 2.1 to 15 or more, so one mass stands for them only roughly. The polaron's binding and mass count as no value, since so strongly coupled a carrier may well trap itself and hop, which a large polaron's model doesn't describe."]}, "run_times": {"this_property": ["Our DFT code, r²SCAN DFPT Γ-point phonons, permittivity and Born charges with their ground state (14 atoms, 48 k-points): 4.2 min on 16 vCPUs (AMD EPYC).", "Our DFT code, r²SCAN single point with band energies (14 atoms, 48 k-points, bands at 56 k-points): 17 s on 4 vCPUs (AMD EPYC).", "Our DFT code, r²SCAN single point with band energies (14 atoms, 48 k-points, bands at 98 k-points): 8 s on 16 vCPUs (AMD EPYC).", "Together these used 71 vCPU-minutes."]}}